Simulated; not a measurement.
{"formula": "MnFeAl", "space_group": "Pnma", "property": "relaxed structure and formation energy", "method": {"name": "r²SCAN", "program": "dft", "known_error": "On magnetic metals in our tests, it missed measured formation enthalpies by 0.08 eV per atom and volumes by 2% on average. Its competing phases and elements may have used any of our builds. Put on one zero, their energies agreed within 0.13 meV per atom in nine of ten, but about one magnetic run in fifty ended in another state."}, "notes": ["A learned potential took the relaxation's first steps, and DFT finished it. No distortion of lower symmetry was looked for, except any that an order of spins or orbitals brings, so the crystal may be unstable against one.", "The hull is built from a list of measured and predicted phases of these elements, in the same method. Most of those were relaxed by a learned potential and then loosely by DFT, which in a few left the potential's cell as it was.", "In our tests the cohesive energies of 22 transition metals missed by 0.4 eV per atom on average, and a compound carries its elements' errors in proportion.", "The states at the Fermi level are averaged over about 0.1 eV.", "The formation energy is relative to antiferromagnetic δ-Mn (lower in r²SCAN than its usual form), ferromagnetic bcc Fe and fcc Al.", "r²SCAN puts the magnetic metals Cr, Fe and Co too low in energy beside many of their compounds, so one that has been made can seem unstable, most of all where that element is among its competing phases. In our tests, the formation energies of CoSb, Co₂P, Zr₂Co, HfCo₂, FeGe, FeSi and Cr₃Si lay about 0.1 to 0.2 eV per atom above measured ones, but those of Pt's alloys with Cr or Fe (CrPt₃, FePt, FePt₃ and Fe₃Pt) lay about as far below.", "r²SCAN can give a metal moments that are too large, or that the real one lacks, and can choose the wrong order.", "r²SCAN's large moments on Mn made several metals' volumes over 5% too large in our tests."], "caution": "Some of these results are doubtful; see the notes after them.", "structure": {"cell": {"a": 5.164, "b": 4.028, "c": 7.49}, "sites": [["Mn", "4c", 0.0521, 0.25, 0.2375], ["Fe", "4c", 0.1769, 0.25, 0.9036], ["Al", "4c", 0.1822, 0.25, 0.575]], "relaxed_in": "r²SCAN", "before_relaxation": {"source": "a calculated one from the Open Quantum Materials Database", "space_group": "Pnma", "cell": {"a": 5.074, "b": 3.884, "c": 7.397}, "sites": [["Mn", "4c", 0.0639, 0.25, 0.2413], ["Fe", "4c", 0.16, 0.25, 0.9095], ["Al", "4c", 0.1658, 0.25, 0.5803]]}}, "values": {"formation_energy_eV_per_atom": -0.163, "energy_above_hull_meV_per_atom": 69, "cohesive_energy_eV_per_atom": 3.99, "band_gap_eV": 0.0, "states_at_fermi_level_per_eV_per_atom": 0.37, "unenhanced_sommerfeld_coefficient_mJ_per_K2_per_mol_of_atoms": 0.88, "density_g_per_cm3": 5.87, "volume_Å3_per_atom": 12.98, "magnetic_order": "antiferromagnetic", "kind_of_order_is_decided_in_this_method": false, "net_moment_μB_per_formula_unit": 0.0, "dimensions_of_bonding": 3, "is_polar": false, "nearest_neighbours_Å": {"Fe–Al": 2.46, "Mn–Fe": 2.56}, "neighbours": {"Mn": "5 Fe (2 at 2.56, 1 at 2.58 and 2 at 2.75 Å), 2 Mn at 2.59 Å and 6 Al at 2.62 to 3.02 Å", "Fe": "5 Al at 2.46 to 2.61 Å and 5 Mn (2 at 2.56, 1 at 2.58 and 2 at 2.75 Å)", "Al": "5 Fe at 2.46 to 2.61 Å, 6 Mn at 2.62 to 3.02 Å and 2 Al at 2.98 Å"}, "shortest_distances_of_other_pairs_Å": {"Fe–Fe": 3.08}, "lowest_mixture_of_other_formulas": [{"formula": "Fe3Al", "space_group": "R-3m", "share_of_atoms": 0.444, "formation_energy_eV_per_atom": -0.188, "structure_is_from": "our own calculations"}, {"formula": "MnAl", "space_group": "P4/mmm", "share_of_atoms": 0.333, "formation_energy_eV_per_atom": -0.324, "structure_is_from": "the Materials Project"}, {"formula": "Mn3Al", "space_group": "I4/mmm", "share_of_atoms": 0.222, "formation_energy_eV_per_atom": -0.186, "structure_is_from": "our own calculations"}], "energy_above_that_mixture_meV_per_atom": 69}, "notes_on_the_results": {"notes": ["Another structure of this formula, one from Alexandria in space group P4/nmm, lies 25 meV per atom below the crystal. That structure has a formation energy of −0.188 eV per atom and 13.4 Å³ per atom, and is listed with 6 atoms in its primitive cell. On its own mesh of k-points, that structure's gap is zero in r²SCAN.", "The magnetic order is undecided, since the lowest states are too close to rank with confidence.", "In its magnetic order, a distortion shifts atoms by up to 0.03 Å, which is averaged out in the structure that is given."]}, "run_times": {"relaxation_and_ground_state": ["The learned potential PET-OMat, first guess at the structure, which DFT may not use (12 atoms): 9 s on 4 vCPUs (AMD EPYC).", "r²SCAN single point (12 atoms, 72 k-points, spin-polarised): 20 s on 4 vCPUs (AMD EPYC).", "r²SCAN single point, 30 runs (spin-polarised): from 6 s (12 atoms, 288 k-points, light settings) to 49 s (24 atoms, 300 k-points) on 16 vCPUs, summing to 8.0 min.", "r²SCAN relaxation, 4 runs (spin-polarised): from 23 s (12 atoms, 280 k-points, 9 steps) to 56 s (24 atoms, 128 k-points, 8 steps) on 16 vCPUs (AMD EPYC), summing to 2.7 min.", "r²SCAN single point with band energies (24 atoms, 300 k-points, bands at 162 k-points, spin-polarised): 4.0 min on 16 vCPUs (Intel Xeon).", "Together these used 3.9 vCPU-hours."]}}